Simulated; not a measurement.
{"formula": "Mn3Ru3ZnP4", "space_group": "P-6m2", "property": "magnetocrystalline anisotropy and orbital moments", "method": {"name": "r²SCAN with spin–orbit coupling, in the projected form, by second variation, summed by tetrahedra, without the spins' canting", "program": "dft", "known_error": "On 20 ferromagnetic metals in our tests, given their measured structures and orders, it had the measured easy direction for 16 and the anisotropy constant within a factor of two for 10, but another order can reverse its sign. r²SCAN has no unique form for spins that can tilt. On 60 random magnets with small cells, in the DFT code but with smearing, older PAW data and coarser k-meshes, the spin–orbit part in its multicollinear form, which we trust less, differed from the projected form's by a median of 21%, and had the other sign for 6."}, "notes": ["The anisotropy is for 0 K, and includes the dipolar energy. We haven't tested the orbital moments against measurements.", "The remaining notes are on the crystal's structure and ground state.", "r²SCAN can give a metal moments that are too large, or that the real one lacks, and can choose the wrong order."], "structure": {"cell": {"a": 7.172, "c": 3.29}, "sites": [["Mn", "3j", 0.5433, 0.4567, 0], ["Ru", "3k", 0.1959, 0.8041, 0.5], ["Zn", "1a", 0, 0, 0], ["P", "1c", "1/3", "2/3", 0], ["P", "3k", 0.8244, 0.1756, 0.5]], "relaxed_in": "r²SCAN", "starting_structure": "a calculated one from the Open Quantum Materials Database"}, "values": {"anisotropy_constant_MJ_per_m3": -1.01, "anisotropy_energy_meV_per_magnetic_atom": -0.31, "easy_plane_at_right_angles_to": "c", "direction_is_clear_of_the_k_point_error": true, "orbital_moments_μB": {"spins along c": {"Mn": 0.02}, "spins along a": {"Mn": 0.015}}}, "ground_state": {"method": "r²SCAN", "program": "dft", "energy_above_hull_meV_per_atom": 67, "magnetic_order": "antiferromagnetic"}, "notes_on_the_results": {"notes": ["In the calculated order, spins are parallel out to 2.65 Å, and opposed in all of the Mn–Mn pairs at 3.29 Å and in all at 4.23 Å. The real crystal's pattern can be another.", "Spin–orbit coupling is added to the collinear state by second variation. In r²SCAN the spin moments within atomic spheres are Mn ±3.11 μB.", "The spins lie in the plane at right angles to c. Along c they cost 0.307 meV per magnetic atom more, so K = −1.01 MJ/m³, to within about 0.05 from the k-points and how they are summed.", "In meV per magnetic atom, the energy along a less that along c is made of −0.185 from spin–orbit coupling in second variation with smearing, −0.021 from removing the smearing and −0.101 from the dipolar fields between the atoms (without a sample's shape). Half the change in each element's spin–orbit energy is Mn +0.100, Ru −0.303, Zn +0.001, P +0.007. That splits what two elements cause together equally between them, and would add up to the first part if second order were exact.", "Orbital moments are means over a site's atoms, projected on orthogonalised (Löwdin) atomic orbitals, in second variation, and positive where parallel to the atom's spin.", "The dipolar part is summed over the spin density of the run without spin–orbit coupling. It leaves out each atom's field on itself, taking an atom to be all the points that lie nearest to it. With touching spheres as the atoms, it would be −0.098 meV per magnetic atom, in place of −0.101.", "In its projected form, r²SCAN sees the spin density only along the direction that is being tested, so a tilt of the spins away from that direction has no exchange field. Symmetry lets the spins cant when they lie along some of these directions. The projected form leaves out the energy of that canting, which can exceed the whole anisotropy, and reverse its sign.", "The finest k-mesh has 1,296 points. The directions' energies are summed on it by tetrahedra, which have no smearing but converge more slowly with the k-mesh. The density, the spin and orbital moments and the elements' shares have a Gaussian smearing of 0.1 eV. The PAW data and the cutoff, of 528 eV, are the defaults of the DFT code."]}, "run_times": {"this_property": ["r²SCAN single point (22 atoms, 162 k-points, spin-polarised): 76 s on 8 vCPUs (Intel Xeon).", "NumPy and SciPy, dipolar sum over the spin density: 18 s on 8 vCPUs (Intel Xeon).", "r²SCAN single point with force-theorem magnetic anisotropy, continued from the converged state (22 atoms, 162 k-points, 1,296-point k-mesh for the non-self-consistent bands, spin-polarised): 10 min on 8 vCPUs (Intel Xeon).", "Together these used 94 vCPU-minutes."]}}